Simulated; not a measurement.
{"formula": "KCe2Se3", "space_group": "P6_3/mmc", "property": "electric field gradients and quadrupole couplings", "method": {"name": "r²SCAN+rVV10", "program": "dft", "known_error": "In our tests on 74 crystals, none a known magnet or with a U, 83 quadrupole couplings lay typically 10% from the measured ones, but small ones can be far off, and in four salts with nearly degenerate d orbitals Fe's Mössbauer splittings were mostly 1.6 to 3 times too large."}, "notes": ["The gradients are for atoms at rest. Vzz is the tensor's principal value of largest size. A coupling is the size of eQVzz/h, for the isotope's tabulated quadrupole moment Q (Stone, IAEA, INDC(NDS)-0833, 2021). A site's number counts its element's sites in the structure's order.", "Spin–orbit coupling is left out, which can move the gradients at and beside Ce. In our tests it moved some heavy elements' by next to nothing, and Bi's in Bi₂Se₃ by over half.", "The gradients are those of the magnetic state, whose order, uneven filling of the orbitals or slight distortion can give a site a gradient or an asymmetry that the structure's symmetry forbids. Where it makes a site's atoms differ, the largest is given. An NQR line leaves out the hyperfine field of that order, which would split it.", "The remaining notes are on the crystal's structure and ground state.", "r²SCAN leaves the 4f electron of trivalent Ce at the Fermi level, which can make an insulator a metal. A partly filled 4f shell has several states in r²SCAN, and a calculation can end in one that is up to 0.1 eV per atom above the lowest.", "r²SCAN+rVV10 can give a metal moments that are too large, or that the real one lacks, and can choose the wrong order."], "caution": "Some of these results are doubtful; see the notes after them.", "structure": {"cell": {"a": 4.292, "c": 22.348}, "sites": [["K", "2b", 0, 0, 0.25], ["Ce", "4f", "1/3", "2/3", 0.0791], ["Se", "2a", 0, 0, 0], ["Se", "4f", "1/3", "2/3", 0.6522]], "relaxed_in": "r²SCAN+rVV10", "starting_structure": "a calculated one from the Alexandria database"}, "values": {"sites": {"K": {"Vzz_1e21_V_per_m2": -1.44, "asymmetry": 0.0, "Vzz_axis": "along c", "isotope": "39K", "quadrupole_coupling_size_MHz": 2.1, "highest_NQR_line_MHz": 1.05}, "Ce": {"Vzz_1e21_V_per_m2": null}, "Se1": {"Vzz_1e21_V_per_m2": -1.24, "asymmetry": 0.25}, "Se2": {"Vzz_1e21_V_per_m2": 0.6, "asymmetry": 0.04}}}, "ground_state": {"method": "r²SCAN+rVV10", "program": "dft", "energy_above_hull_meV_per_atom": 18, "magnetic_order": "antiferromagnetic", "kind_of_order_is_decided_in_this_method": false}, "notes_on_the_results": {"notes": ["In 10²¹ V/m², Vzz comes out as +1.63 (asymmetry 0.24) at Ce. That isn't given as a value, since the f shell may be partly filled, and this calculation can't be relied on for which of its orbitals are filled.", "At Se1 and Se2, a coarser mesh of k-points may change the gradient by up to a quarter, or by 0.04 × 10²¹ V/m² where it is small.", "The remaining notes are on the crystal's structure and ground state.", "The magnetic order is undecided, since the states that were compared may fill their orbitals differently."]}, "run_times": {"this_property": ["r²SCAN+rVV10 single point with electric field gradients, 2 runs (24 atoms, spin-polarised): 3.5 min (144 k-points) and 5.0 min (264 k-points) on 16 vCPUs (Intel Xeon)."]}}